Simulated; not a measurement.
{"material": "rock-salt MgO with 1 Ti for Mg and 1 Mg vacancy in 16 formula units, in the lowest arrangement found, stress-free", "wanted": "its permittivity, soft modes and gap, as a capacitor's dielectric", "series": ["rock-salt MgO with 1 M for Mg and 1 Mg vacancy in 16 formula units, in the lowest arrangement found, stress-free: M changes", "rock-salt MgO with n times 1 Ti for Mg and 1 Mg vacancy, in the lowest arrangement found, stress-free: the share changes", "rock-salt MgO with 1 Ti for Mg in 16 formula units, made neutral, in the lowest arrangement found, stress-free: what makes it neutral changes"], "method": "Plane-wave PAW DFT in VASP 6.6.1 (a patched build, r10), at 0 K and without spin, in a neutral periodic cell, Mg₁₄TiO₁₆. It has a cutoff of 600 eV, mostly the GW potentials, a correction for Pulay stress, and 16 k-points, moved a quarter of a step off Γ. The learned potential PET-MAD relaxed all 2 distinct arrangements of the added and missing atoms. It then searched for distortions from 35 shaken starts, and PBEsol relaxed its lowest minimum. Each functional relaxed the atoms and the lattice itself, and went on downhill wherever a vibration at Γ was unstable, alone or with a strain, whose stiffness was taken from the learned potential. So only distortions with this cell's period were tried. Force constants are by central differences: along all 90 directions in PBEsol, and along the soft and polar ones (6 in r²SCAN+rVV10 and 6 in the LDA) in the others, with PBEsol's between the rest. Optical permittivities and Born charges are by perturbation theory, which VASP doesn't have for meta-GGAs. So each permittivity that is labelled r²SCAN+rVV10 has that functional's structure and forces, but PBEsol's optical part and Born charges on that structure. For fields of 1 MV/cm, the atoms are relaxed at fixed strain under the field's forces on their zero-field Born charges, with the symmetry that the field leaves. Gaps are on a finer mesh through Γ. A hybrid's is for the r²SCAN+rVV10 structure, as PBEsol's gap there plus the hybrid's change from it on a coarse mesh. The dielectric-dependent hybrid is PBE0 with its share of exact exchange set to 1 over PBEsol's mean optical permittivity there.", "definitions": "Permittivities are relative and at fixed strain, for one domain with classical ions at 0 K, and have no part from moving walls, hopping defects or carriers. a, b and c are the conventional axes of the ideal rock-salt structure, as this cell deforms them. Where it shears them, values along a, b and c are along the three perpendicular directions that lie nearest to them. A mean is a third of the trace. A numerical range is for every force constant being 0.1 eV/Å² stiffer or softer, and a permittivity is given as over a value where a direction that carries a dipole is too flat to resolve. The permittivity between two fields is the change in electric displacement over the change in field, each applied to the relaxed cell. An axis's soft mode is the lowest transverse vibration that gives at least a tenth of the ions' permittivity along it, or else the one that gives most. Where several give about a tenth, a slight change in the forces can change which that is. A negative frequency is an imaginary one. A polar distortion is one that allows a polarisation which the ions on their ideal sites wouldn't, and may be only a dopant's off-centring. Shifts are from the nearest ideal sites, less the anions' mean shift. Their polarisation has no part from the electrons, and includes that of the atoms that move around a dopant or vacancy, which isn't ferroelectricity. Space groups hold within 0.012 Å, and coordinations are Hoppe's effective ones. A cell's framework is the bonds of the cations on Mg's sites, up to 1.3 times each one's mean length. The cell counts as its phase while it keeps most of the ideal framework's bonds, gains few others, and keeps roughly its shape, so it may be tilted, distorted, or rebuilt around a dopant.", "known_errors": ["Against measurements, where the first method is judged by marks that were set beforehand. In these checks alone, a cell with any polar distortion counts as having a 1/ε of 0, since none of the measured crystals is ferroelectric.", "1/ε of rock-salt oxides at room temperature, in r²SCAN+rVV10, PBEsol and the LDA: 4 values are off by a mean 20%, 32% and 29%, or with signs −18%, −32% and −27% (mark 20%). That passes.", "1/ε between undoped oxides or their axes, in r²SCAN+rVV10, PBEsol and the LDA: 20 changes are off by 23%, 24% and 26% of their mean size (mark 50%); the sign is right in 20, 20 and 20 of 20 (mark 80%). That passes. Scored again afterwards, with each polar cell's own permittivity: 20 changes are off by 24%, 26% and 26% of their mean size; the sign is right in 20, 19 and 20 of 20.", "1/ε with doping or alloying, in rutile, perovskites and MgO, where Al in rutile has only a sign, in r²SCAN+rVV10, PBEsol and the LDA: 7 changes are off by 132%, 122% and 136% of their mean size (mark 50%); the sign is right in 8, 5 and 7 of 10 (mark 80%). That misses. Scored again afterwards, with each polar cell's own permittivity: 7 changes are off by 62%, 72% and 63% of their mean size; the sign is right in 8, 6 and 7 of 10.", "The permittivity in a field has no check against measurements for such oxides.", "Undoped oxides' soft modes at room temperature, in r²SCAN+rVV10, PBEsol and the LDA: 11 values are off by a mean 17%, 27% and 15%, or with signs −14%, −27% and −9% (mark 15%). That misses.", "Undoped oxides' lattice constants at room temperature, in r²SCAN+rVV10, PBEsol and the LDA: 12 values are off by a mean 0.2%, 0.3% and 1.2%, or with signs −0.2%, −0.3% and −1.2% (mark 0.5%). That passes.", "Undoped oxides' optical permittivity, which for the first method is PBEsol's on its structure, in r²SCAN+rVV10, PBEsol and the LDA: 7 values are off by a mean 15%, 16% and 15%, or with signs 15%, 16% and 15% (mark 10%). That misses.", "Undoped oxides' gaps, mostly optical ones, in HSE06, the dielectric-dependent hybrid, r²SCAN+rVV10, PBEsol and the LDA: 18 values are off by a mean 8%, 6%, 29%, 42% and 40%, or with signs −2.6%, 3.0%, −29%, −42% and −40% (mark 10%); 11 changes are off by 38%, 20%, 38%, 48% and 43% of their mean size (mark 50%); the sign is right in 10, 11, 10, 9 and 10 of 11 (mark 80%). That passes.", "Measured films of about Mg₁₃Be₃O₁₆ have a permittivity of 18 (Lee and others), nearly twice MgO's, which this method misses: r²SCAN+rVV10 gives about 9.6, against MgO's 9.5.", "A finer k-mesh moved a soft mode's force constant by up to 0.1 eV/Å² in rutile, anatase and SrTiO₃, which is about 3% of a permittivity of 100, and 30% of one of 1,000. Equivalent axes can differ by as much. Four cases were repeated whole on finer meshes, which moved their gaps by under 1%.", "In the first 63 repeats in Quantum ESPRESSO, with other potentials, PBEsol's 1/ε differed by a median 3%. Soft crystals differed more: KTaO₃'s permittivity was about 330 here and 2,500 there, and BaO's 109 and 75.", "A doped cell is one arrangement, and not an average over them. So the arrangement, and the cell's shape, can decide the sign of a change, and of a trend with the share.", "The learned potential slightly favours polar forms. Of the first 135 cells that were searched again from another seed, two ended lower, by 1 and 4 meV per formula unit. "], "static_permittivity_along_a_b_c": {"r²SCAN+rVV10": [12.9, 12.9, 10.5], "PBEsol": [14.2, 14.2, 11.2], "LDA": [12.9, 12.9, 10.5]}, "mean_static_permittivity": {"r²SCAN+rVV10": 12.1, "PBEsol": 13.2, "LDA": 12.1}, "optical_permittivity_along_a_b_c": {"PBEsol on the r²SCAN+rVV10 structure": [3.45, 3.45, 3.41], "PBEsol": [3.47, 3.47, 3.42], "LDA": [3.42, 3.42, 3.37]}, "along b (the most polarisable axis in PBEsol)": {"static_permittivity's_numerical_range": {"r²SCAN+rVV10": [12.8, 13.0], "PBEsol": [14.0, 14.3], "LDA": [12.8, 13.1]}, "permittivity_between_fields_of_±1_MV_per_cm": {"r²SCAN+rVV10": 12.9, "PBEsol": 14.2, "LDA": 12.9}, "polarisation_gained_in_each_field_uC_per_cm2": {"r²SCAN+rVV10": [1.06, 1.06], "PBEsol": [1.17, 1.17], "LDA": [1.06, 1.06]}, "energy_stored_in_each_field_J_per_cm3": {"r²SCAN+rVV10": [0.53, 0.53], "PBEsol": [0.58, 0.58], "LDA": [0.53, 0.53]}}, "soft_mode_along_a_b_c_per_cm": {"r²SCAN+rVV10": [243, 243, 331], "PBEsol": [229, 229, 314], "LDA": [243, 243, 330]}, "its_share_of_the_ions'_permittivity": {"r²SCAN+rVV10": [0.21, 0.21, 0.33], "PBEsol": [0.25, 0.25, 0.33], "LDA": [0.19, 0.19, 0.32]}, "the_cell's_lowest_and_highest_optical_vibration_per_cm": {"PBEsol": [190, 658]}, "gap_eV": {"r²SCAN+rVV10": 3.65, "PBEsol": 3.28, "LDA": 3.28, "HSE06": 5.01, "dielectric-dependent hybrid": 6.21}, "dielectric-dependent_hybrid's_share_of_exact_exchange": 0.291, "space_group": {"r²SCAN+rVV10": "I4/mmm", "PBEsol": "I4/mmm", "LDA": "I4/mmm"}, "a_b_c_A": {"r²SCAN+rVV10": [4.185, 4.185, 4.205], "PBEsol": [4.207, 4.207, 4.227], "LDA": [4.159, 4.159, 4.179]}, "angles_deg": {"r²SCAN+rVV10": [90.0, 90.0, 90.0], "PBEsol": [90.0, 90.0, 90.0], "LDA": [90.0, 90.0, 90.0]}, "volume_per_formula_unit_A3": {"r²SCAN+rVV10": 18.42, "PBEsol": 18.7, "LDA": 18.07}, "mean_polar_shift_of_Mg_along_a_b_c_A": {"r²SCAN+rVV10": [0.0, 0.0, 0.0], "PBEsol": [0.0, 0.0, 0.0], "LDA": [0.0, 0.0, 0.0]}, "what_explains_them_in_r²SCAN+rVV10": {"by_element": {"Mg": {"mean_bond_A": 2.089, "shortest_bond_A": 1.965, "coordination": 5.9, "largest_shift_A": 0.11, "mean_PBEsol_born_charge_along_a_b_c_e": [1.99, 1.99, 1.98]}, "Ti": {"mean_bond_A": 1.967, "shortest_bond_A": 1.922, "coordination": 5.9, "largest_shift_A": 0.0, "mean_PBEsol_born_charge_along_a_b_c_e": [4.78, 4.78, 4.56]}, "O": {"largest_shift_A": 0.18, "mean_PBEsol_born_charge_along_a_b_c_e": [-2.04, -2.04, -2.02]}}, "framework's_bonds": {"ideal": 90, "lost": 0, "new": 0}, "valence_edge": {"over_the_mean_potential_at_the_oxygen_cores_eV": 121.46, "elements'_shares": {"O": 0.96}}, "conduction_edge": {"over_the_mean_potential_at_the_oxygen_cores_eV": 125.11, "elements'_shares": {"Ti": 0.86, "O": 0.13}}}, "changes": {"from": "rock-salt MgO, stress-free", "1000 over the mean static permittivity": {"r²SCAN+rVV10": -23.2, "PBEsol": -23.3, "LDA": -23.8, "methods_agree_on_the_sign": "yes"}, "the permittivity between fields of ±1 MV/cm along the most polarisable axis": {"r²SCAN+rVV10": 3.43, "PBEsol": 4.1, "LDA": 3.5, "methods_agree_on_the_sign": "yes"}, "the gap, in eV": {"r²SCAN+rVV10": -2.1, "PBEsol": -1.37, "LDA": -1.76, "HSE06": -1.65, "dielectric-dependent hybrid": -1.9, "methods_agree_on_the_sign": "yes"}}, "r²SCAN+rVV10_structure": {"cell_A": [[4.185, 4.185, 4.205], [4.185, 4.185, -4.205], [-4.185, 4.185, -4.205]], "fractional_positions": {"Mg": "0.2414 0.0094 0.7492; 0.9922 0.2586 0.2508; 0.0000 0.0000 0.0000; 0.2411 0.2589 0.9822; 0.0078 0.7414 0.7492; 0.4906 0.2586 0.7492; 0.2414 0.5078 0.2508; 0.2411 0.7411 0.5000; 0.7586 0.9906 0.2508; 0.7589 0.2589 0.5000; 0.7586 0.4922 0.7492; 0.5094 0.7414 0.2508; 0.5000 0.5000 0.0000; 0.7589 0.7411 0.0178", "Ti": "0.5000 0.0000 0.5000", "O": "0.0000 0.0000 0.5000; 0.0000 0.2348 0.7652; 0.0000 0.5000 0.0000; 0.5000 0.0000 0.0000; 0.2617 0.0000 0.2617; 0.5000 0.5000 0.5000; 0.0000 0.7652 0.2348; 0.2652 0.5000 0.7652; 0.2715 0.2285 0.5000; 0.5000 0.2383 0.2617; 0.7383 0.0000 0.7383; 0.5000 0.7617 0.7383; 0.2500 0.7500 0.0000; 0.7348 0.5000 0.2348; 0.7500 0.2500 0.0000; 0.7285 0.7715 0.5000"}}, "run_times": ["a search with the learned potential PET-MAD (31 atoms): 66 s on 16 vCPUs (Intel Xeon).", "PBEsol relaxation in VASP, 2 runs (31 atoms): 74 to 142 s each on 32 vCPUs (AMD EPYC).", "PBEsol forces on displaced atoms in VASP, 2 runs (31 atoms): 306 to 459 s each on 32 vCPUs (Intel Xeon).", "r²SCAN+rVV10 relaxation in VASP (31 atoms): 509 s on 32 vCPUs (AMD EPYC).", "PBEsol permittivity and Born charges by perturbation theory in VASP, 2 runs (31 atoms): 467 to 499 s each on 32 vCPUs (AMD EPYC).", "r²SCAN+rVV10 forces on displaced atoms in VASP, 2 runs (31 atoms): 397 to 445 s each on 32 vCPUs (Intel Xeon).", "r²SCAN+rVV10 relaxation under constant forces in VASP (31 atoms): 417 s on 32 vCPUs (AMD EPYC).", "r²SCAN+rVV10 levels on a fine mesh in VASP (31 atoms): 181 s on 32 vCPUs (AMD EPYC).", "PBEsol relaxation under constant forces in VASP (31 atoms): 207 s on 32 vCPUs (AMD EPYC).", "PBEsol levels on a fine mesh in VASP, 2 runs (31 atoms): 101 to 124 s each on 32 vCPUs (AMD EPYC).", "LDA relaxation in VASP (31 atoms): 94 s on 32 vCPUs (Intel Xeon).", "LDA forces on displaced atoms in VASP (31 atoms): 220 s on 32 vCPUs (AMD EPYC).", "LDA permittivity and Born charges by perturbation theory in VASP (31 atoms): 614 s on 32 vCPUs (AMD EPYC).", "LDA relaxation under constant forces in VASP (31 atoms): 104 s on 32 vCPUs (AMD EPYC).", "LDA levels on a fine mesh in VASP (31 atoms): 134 s on 32 vCPUs (AMD EPYC).", "HSE06 single point in VASP (31 atoms): 766 s on 32 vCPUs (AMD EPYC).", "dielectric-dependent hybrid single point in VASP (31 atoms): 661 s on 32 vCPUs (AMD EPYC)."]}